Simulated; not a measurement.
{"formula": "CsPu2O8", "space_group": "P1", "property": "effective masses", "method": {"name": "r²SCAN without spin–orbit coupling or phonons, as the bare bands' conductivity masses, averaged over each edge's carriers at 300 K", "program": "The DFT code and BoltzTraP2 26.3.1"}, "notes": ["A carrier's mass is the harmonic mean over directions.", "The distance to the next band is the least at one k-point, among the states within 0.1 eV of the edge.", "A density-of-states mass is that of one band with both spins which would hold as many carriers.", "The moments are held in their order, which a real crystal may have lost at 300 K. Another order, even of nearly the same energy, can halve or double a heavy mass.", "Values are capped at 50 mₑ. A heavier mass is only rough, and the interpolation's noise can make it far too light.", "In reality an actinide's 5f bands are much changed by spin–orbit coupling and by correlation, which are left out, so the figures for any edge that is made of them are only a rough guide.", "Coordinates of k are in the reciprocal axes of the conventional cell.", "The remaining notes are on the crystal's structure and ground state.", "A partly filled 5f shell has several states in r²SCAN, and a calculation can end in one that is up to 0.1 eV per atom above the lowest, with another gap and another ranking of the magnetic orders. An order of the 5f electrons can distort a crystal far more here than it really does: in our tests it strained a cubic one by 3.5%.", "r²SCAN puts the filled 5f levels of plutonium too high and the empty ones too low, so the real gap may be much wider than r²SCAN's, as it was by 1.5 to 2 eV in our tests of three dioxides.", "The ground state's two gaps alone don't show whether spin–orbit coupling has inverted the bands.", "With spin–orbit coupling a gap in r²SCAN is usually too narrow, unless the bands are inverted, so it needn't be nearer the real one than the gap without.", "r²SCAN can choose the wrong magnetic order, or give one to a crystal that really has none."], "caution": "Some of these results are doubtful; see the notes after them.", "structure": {"cell": {"a": 4.652, "b": 6.955, "c": 6.97, "alpha": 91.4, "beta": 102.77, "gamma": 95.49}, "sites": [["Cs", "1a", 0, 0, 0], ["Pu", "1a", 0.5372, 0.4922, 0.6858], ["Pu", "1a", 0.5535, 0.5, 0.1871], ["O", "1a", 0.2739, 0.4263, 0.8464], ["O", "1a", 0.2795, 0.4481, 0.3534], ["O", "1a", 0.4611, 0.7378, 0.6957], ["O", "1a", 0.4993, 0.7508, 0.1835], ["O", "1a", 0.6082, 0.2493, 0.1859], ["O", "1a", 0.6114, 0.2463, 0.6789], ["O", "1a", 0.8123, 0.5588, 0.5361], ["O", "1a", 0.817, 0.5493, 0.01]], "relaxed_in": "r²SCAN", "starting_structure": "a calculated one from the Alexandria database"}, "values": {"electron_mass_mₑ": "over 50", "electron_masses_by_direction_mₑ": {"at 3° from a": 36, "at 7° from the normal to the ac plane": "over 50", "at 5° from the normal to the ab plane": "over 50"}, "electron_density_of_states_mass_mₑ": 15, "effective_density_of_conduction_states_at_300_K_per_cm3": 1.5e+21, "conduction_bottom_at": "zone-boundary point k = (−0.5, 0.5, 0.5)", "distance_to_the_next_conduction_band_of_its_spin_eV": 0.71, "distance_to_the_conduction_bottom_of_the_other_spin_eV": 0.22, "hole_mass_mₑ": 45, "hole_masses_by_direction_mₑ": {"along c": 16, "at 4° from the normal to the bc plane": "over 50", "at 2° from the normal to the ac plane": "over 50"}, "hole_density_of_states_mass_mₑ": 19, "effective_density_of_valence_states_at_300_K_per_cm3": 2.1e+21, "valence_top_at": "zone-boundary point k = (−0.5, 0.5, 0.5)", "distance_to_the_next_valence_band_of_its_spin_eV": 0.23, "distance_to_the_valence_top_of_the_other_spin_eV": 0.12}, "ground_state": {"method": "r²SCAN", "program": "dft", "energy_above_hull_meV_per_atom": 190, "magnetic_order": "ferromagnetic"}, "notes_on_the_results": {"notes": ["Electrons, whose edge lies at the zone-boundary point k = (−0.5, 0.5, 0.5): 36.0 mₑ at 3° from a, 200 at 7° from the normal to the ac plane and 410 at 5° from the normal to the ab plane, with a harmonic mean of 85. Their density-of-states mass, that of one band with both spins which would hold as many carriers as all their valleys do, is 15.4 mₑ. At the edge's own wavevector, the next band of its spin lies 0.98 eV higher. Among the states within 0.1 eV of the edge, that vertical distance falls to about 0.71 eV. The other spin's edge lies about 0.22 eV higher.", "Holes, whose edge lies at the zone-boundary point k = (−0.5, 0.5, 0.5): 15.6 mₑ along c, 550 at 4° from the normal to the bc plane and 2000 at 2° from the normal to the ac plane, with a harmonic mean of 45.0. Their density-of-states mass, that of one band with both spins which would hold as many carriers as all their valleys do, is 19.1 mₑ. At the edge's own wavevector, the next band of its spin lies 0.28 eV lower. Among the states within 0.1 eV of the edge, that vertical distance falls to about 0.23 eV. The other spin's edge lies about 0.12 eV lower.", "HSE06 puts the conduction bottom at zone-boundary point k = (0.5, −0.5, 0), so the electrons' masses may differ from these.", "HSE06 puts the valence top at zone-boundary point k = (0.5, −0.5, 0), so the holes' masses may differ from these.", "The gap of these bands, 0.66 eV, is well under HSE06's, 2.35, so their edges may be other states than the real ones, or have other shapes.", "The remaining notes are on the crystal's structure and ground state.", "The crystal's relaxation moved far from the starting structure.", "The crystal's relaxation began in space group P-1 with 11 atoms in the primitive cell, and didn't keep that symmetry.", "The ground state's moments on plutonium are the spins alone, without the orbital moments that spin–orbit coupling brings. The real moments on plutonium, and their order, may be quite different, or they may vanish."], "on_the_method": {"known_error": "We have no test on magnets or on bands as narrow as its electrons' and holes', whose masses depend strongly on the functional, and whose real carriers often hop as small polarons."}}, "run_times": {"this_property": ["r²SCAN single point with band energies, 5 runs (11 atoms, 192 k-points, spin-polarised): from 1.9 min (bands at 1 k-point) to 3.6 min (bands at 320 k-points) on 16 vCPUs (Intel Xeon), summing to 14 min.", "BoltzTraP2, band interpolation and Boltzmann transport (11 atoms, 8 bands, 121 irreducible k-points): 4 s on 4 vCPUs (Intel Xeon).", "Together these used 3.7 vCPU-hours."]}}